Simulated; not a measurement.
{"formula": "Sc2GeTe4", "space_group": "C2/m", "property": "vacancy", "of": {"defect": "Sc vacancy", "charge": 0}, "method": {"name": "r²SCAN+rVV10 supercell, relaxed in a fixed cell", "program": "dft", "known_error": "In 25 pure metals the vacancy's energy was 0.3 eV from the measured one on average and up to 1.1 eV off, and five vacancies other than O's in compounds with a gap were 0.2 to 1.1 eV too low; no alloy or metallic compound was checked, and of magnetic compounds only two oxides, whose O vacancies were 0.3 and 0.9 eV too high."}, "notes": ["It is in a supercell of 63 atoms that repeats every 12.4 Å.", "In the compound the chemical potential of Sc is at most its element's, and wherever it is lower, the vacancy costs less by as much.", "This functional tends to spread holes that may really be localised, with a distortion and a deep level, and no starting structure was made to localise a single one.", "Only the neutral defect was calculated, though in a crystal with a gap a charged one may cost less.", "The values leave out spin–orbit coupling.", "The remaining notes are on the crystal's structure and ground state.", "With spin–orbit coupling a gap in r²SCAN+rVV10 is usually too narrow, so it needn't be nearer the real one than the gap without."], "caution": "Some of these results are doubtful; see the notes after them.", "structure": {"cell": {"a": 15.418, "b": 4.139, "c": 7.21, "beta": 116.27}, "sites": [["Sc", "4i", 0.2596, 0, 0.2782], ["Ge", "2a", 0, 0, 0], ["Te", "4i", 0.1211, 0, 0.4554], ["Te", "4i", 0.3653, 0, 0.0242]], "relaxed_in": "r²SCAN+rVV10", "starting_structure": "a calculated one from the Alexandria database"}, "values": {"formation_energy_with_its_atom_put_in_its_element_eV": 4.45, "the_same_with_no_atom_moved_eV": 5.19, "element_as": "hcp Sc (space group P6_3/mmc, ferromagnetic in r²SCAN+rVV10, unlike the real metal; the moments lower that metal by about 40 meV per Sc atom)", "change_of_net_moment_muB": null}, "ground_state": {"method": "r²SCAN+rVV10", "program": "dft", "energy_above_hull_meV_per_atom": 52, "magnetic_order": "none"}, "notes_on_the_results": {"notes": ["Relaxing moves the nearest atoms: 6 Te by between 0.11 Å inwards and 0.29 Å outwards.", "It has no moment in this cell, where both spins share an odd number of electrons equally, though a lone vacancy would have at least one unpaired. The crystal's gap in r²SCAN+rVV10 is 0.46 eV, and the vacancy leaves 3.0 holes in the valence band or near it. Electrons or holes crowd the band of so small a cell, and an estimate of that, 0.42 eV, has been taken off the energy. Even so, the vacancy's energy can lie 0.5 eV from a lone one's.", "One Te lies 8.3 Å away, about as far as the supercell reaches, yet its bond to one Ge, which is 5.5 Å from the defect, goes from 2.99 to 3.14 Å. So the distortion may be that of the defect and its copies together, and a lone one's may differ. A learned potential (PET-OMat) gave DFT its first guess. It also pushed the atoms around this vacancy to look for other minima, and the lowest that it reached in that way led DFT to the same energy as another starting structure. From the undistorted crystal, DFT reached the same energy. Eight further starting structures for DFT had a new bond between two of the vacancy's anions, or one anion moved into the empty site. Those gave no clearly lower form. Also relaxed: the same site from a starting structure with an anion in the empty site, 0.53 eV higher (its largest move is Te's 0.85 Å and its shortest new contact is Te–Te at 2.82 Å); the same site from a starting structure with bonded anions, 0.79 eV higher (its largest move is Te's 0.60 Å and its shortest new contact is Te–Te at 2.96 Å); the same site from a starting structure with an anion in the empty site, 1.62 eV higher (its largest move is Te's 2.16 Å, its shortest new contact is Te–Te at 2.96 Å and its highest filled level lies about 0.6 eV above the valence band). A hybrid might put the form with bonded anions lowest, since a functional without exact exchange favours holes that are spread out. HSE with 34.5% exact exchange and spin–orbit coupling puts the Te–Te pair of CdTe's Cd vacancy 0.52 eV under the tetrahedral form (Kavanagh et al., arXiv:2103.00984).", "The remaining notes are on the crystal's structure and ground state.", "In r²SCAN+rVV10, a gap as narrow as this crystal's is often half the real one, or less."]}, "run_times": {"this_property": ["The learned potential PET-OMat, relaxations of a supercell with a vacancy (62 atoms, 1 defect position): 35 s on 16 vCPUs (AMD EPYC).", "r²SCAN+rVV10 relaxation in a fixed cell, 12 runs (6 k-points): from 35 s (62 atoms, 6 steps) to 3.0 min (62 atoms, 15 steps) on 16 vCPUs, summing to 21 min.", "r²SCAN+rVV10 single point, 25 runs (62 atoms): from 16 s (6 k-points) to 6.5 min (3×3×3 k-mesh) on 16 vCPUs, summing to 35 min.", "r²SCAN+rVV10 single point, 2 runs (7 atoms): 10 s (54 k-points) and 25 s (243 k-points) on 4 vCPUs (Intel Xeon).", "Together these used 15 vCPU-hours.", "Its runs, timed or not, include those on the perfect crystal, but not any shared ones behind its element's energy."]}}